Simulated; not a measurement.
{"formula": "CrZrF6", "space_group": "I4/mmm", "property": "refractive index and optical absorption", "method": {"name": "r²SCAN+U by independent particles, moved to HSE06's gap, without excitons, local fields, phonons or spin–orbit coupling", "program": "dft", "known_error": "We have no test on magnets, and in our tests on 54 other crystals with direct gaps over 1.2 eV, it missed the refractive index measured below the gap by 3% on average."}, "notes": ["The onsets share the error of HSE06's gap. In our tests on 44 magnetic insulators of 3d metals, HSE06 missed the measured gap, mostly an edge of absorption, by 0.7 eV on average, and was usually too wide.", "The remaining notes are on the crystal's structure and ground state.", "In our tests on five chlorides and bromides, the gap in r²SCAN with a U was up to 1.5 eV too narrow. We have tested no fluoride, whose gap may be several eV too narrow.", "r²SCAN+U can choose the wrong magnetic order, or give one to a crystal that really has none."], "caution": "Some of these results are doubtful; see the notes after them.", "values": {"refractive_index_at_long_wavelengths": 1.44, "electronic_permittivity": 2.06, "refractive_index_at_589_nm": 1.45, "refractive_index_at_589_nm_by_polarisation": {"across c": 1.44, "along c": 1.45}, "birefringence_at_long_wavelengths": 0.012, "birefringence_at_589_nm": 0.012, "abbe_number": 51, "onset_of_direct_absorption_at_1_per_μm_eV": 3.94, "onset_above_band_gap_eV": 0.2, "onset_of_direct_absorption_at_10_per_μm_eV": 5.83, "direct_absorption_at_589_nm_per_μm": 0, "efficiency_of_an_ideal_solar_cell_0.5_μm_thick_by_direct_absorption_percent": 0.1}, "structure": {"cell": {"a": 5.701, "c": 8.592}, "sites": [["Cr", "2a", 0, 0, 0], ["Zr", "2b", 0, 0, 0.5], ["F", "4e", 0, 0, 0.2689], ["F", "8h", 0.2484, 0.2484, 0]], "relaxed_in": "r²SCAN+U (U = 1 eV on Cr)", "starting_structure": "a calculated one from the Materials Project"}, "ground_state": {"method": "r²SCAN+U", "program": "dft", "energy_above_hull_meV_per_atom": 37, "magnetic_order": "antiferromagnetic"}, "notes_on_the_results": {"notes": ["Every transition is moved up by 1.98 eV, which makes the least direct gap 3.83 eV, as in HSE06. The band gap in HSE06 is 3.74 eV, and without phonons nothing is absorbed between the two.", "The transition across r²SCAN+U's least direct gap is forbidden or nearly so: its Kane energy 2|p|²/m is under 0.01 eV. No transition at that point up to 3.0 eV higher has a mean Kane energy of 1 eV.", "Some polarisation reaches 1 per μm at 3.92 eV, but from 4.34 to 5.79 eV none does, and only at 5.80 eV do they all. By axis, it is first reached at 3.92 eV across c and 5.79 eV along c. In between, the strongest absorption falls back to 0.01 per μm, at 5.00 eV.", "Up to 11 eV, the mean ε₂, smoothed by 0.1 eV, has peaks of 1.5 at 5.9 eV, 0.86 at 6.3 eV, 0.49 at 8.4 eV and 4.2 at 10.2 eV.", "The shift exceeds the gap that it corrects, so the strength of the absorption near the edge is uncertain. Where that absorption is strong, the index is uncertain too, even at long wavelengths. In a magnet one shift for all transitions is crude, and those within an ion's own shell, which colour many such crystals, are missing.", "The order of its spins splits polarisations that the given structure makes alike, so the spread of the onsets is unsure, and the birefringence may owe something to that order.", "A weaker band lies below the main absorption, and the onset at 1 per μm may be either's.", "The remaining notes are on the crystal's structure and ground state.", "The lowest calculated mixture of competing phases rests on the fitted energy of Cr, with which that metal's compounds are usually off by 0.1 eV for each of its atoms, and seldom by over 0.3. Alloys and other metal-rich compounds of Cr are left out in r²SCAN+U, and one of them might lower the mixture."]}, "run_times": {"this_property": ["HSE06 single point with band energies (16 atoms, 32 k-points, bands at 1 k-point, spin-polarised): 23 s on 16 vCPUs (AMD EPYC).", "r²SCAN+U single point with independent-particle optics (16 atoms, 216 k-points, 144 bands, k·p interpolation between the k-points, spin-polarised): 58 s on 16 vCPUs (AMD EPYC).", "r²SCAN+U single point with independent-particle optics (16 atoms, 216 k-points, 1 k-point for the optics, 45 empty bands, spin-polarised): 35 s on 16 vCPUs (AMD EPYC).", "Together these used 31 vCPU-minutes."]}}